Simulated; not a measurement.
{"formula": "La2ScAlS6", "space_group": "P2_1/c", "property": "orbital make-up of the electronic states", "method": {"name": "r²SCAN, with Löwdin's projections of the states", "program": "our DFT code", "known_error": "In our tests on 61 crystals, our DFT code and VASP agreed within 0.05 eV on a centre and 1 point on a share nine times in ten, but another choice of orbitals often changes a share by 10 to 60% of itself, and typically moves a centre by 0.1 eV, or by 0.3 for an early metal's d and 0.7 for a metal's p."}, "notes": ["Our DFT code projects the states on free atoms' orbitals, made orthogonal by Löwdin's method, and our own script averages over energy, so counts and shares are approximate.", "A shell's centre is the mean energy of the middle 80% of its filled states, over all its element's atoms, and its marks are the means around their 10% and 90% points. Its count includes its share of the bonds, so a formally empty shell has one too.", "Energies are from the valence-band top, and states are counted down to −12 eV, or −17 for La 5d, Sc 3d, Al 3p and S 3p. A shell may have gaps between its marks, so its centre is a mean and needn't be a level. Weight in a distant band can pull a mark far out, and the centre too.", "The shares of the highest filled and the lowest empty state are means over any states that are degenerate with them. Those within 0.3 eV can differ, since a flatter band nearby can outweigh that state.", "The rest of the states lies in shells that aren't named, such as most elements' outer s, or in no orbital, as between the atoms. Most metals' empty p shells aren't projected on, so their neighbours' counts and shares take in part of that weight.", "The d shells of La and Sc are wide enough to take in part of the neighbours' states, so their weight in the filled states can be too high.", "The f shell of La is empty in the free atom, so its count is mixed in from other states, and its weight in the filled states depends much on the projection.", "r²SCAN puts the empty f levels of La too low, so their share of the lowest empty states can be too high.", "The remaining notes are on the crystal's structure and ground state.", "The gap in r²SCAN is typically 20 to 30% too narrow, by our tests."], "values": {"filled_shells": {"La 5d": {"electrons_per_atom": 1.7, "centre_eV": null, "lower_mark_eV": null, "upper_mark_eV": -1.0}, "La 4f": {"electrons_per_atom": 0.2, "centre_eV": -1.49, "lower_mark_eV": -4.8, "upper_mark_eV": -0.5}, "Sc 3d": {"electrons_per_atom": 1.6, "centre_eV": null, "lower_mark_eV": null, "upper_mark_eV": -1.0}, "Al 3p": {"electrons_per_atom": 1.7, "centre_eV": null, "lower_mark_eV": null, "upper_mark_eV": -2.6}, "S 3p": {"electrons_per_atom": 4.8, "centre_eV": -2.08, "lower_mark_eV": -4.2, "upper_mark_eV": -0.6}}, "shares_within_0.3_eV_of_the_valence_band_top_percent": {"S 3p": 92, "La 5d": 2, "La 4f": 2, "Sc 3d": 1, "Al 3p": 1, "the rest": 2}, "shares_within_0.3_eV_of_the_conduction_band_bottom_percent": {"Sc 3d": 50, "La 5d": 16, "La 4f": 10, "S 3p": 7, "Al 3p": 2, "the rest": 15}, "shares_of_the_highest_filled_state_percent": {"S 3p": 96, "La 5d": 1, "Al 3p": 1, "the rest": 2}, "shares_of_the_lowest_empty_state_percent": {"Sc 3d": 48, "La 5d": 16, "La 4f": 7, "S 3p": 5, "the rest": 25}}, "structure": {"cell": {"a": 6.523, "b": 7.056, "c": 11.451, "beta": 124.4}, "sites": [["La", "4e", 0.282, 0.0912, 0.752], ["Sc", "2a", 0, 0, 0], ["Al", "2d", 0.5, 0, 0.5], ["S", "4e", 0.1547, 0.0204, 0.2585], ["S", "4e", 0.2449, 0.6839, 0.0508], ["S", "4e", 0.3709, 0.1977, 0.052]], "relaxed_in": "r²SCAN", "starting_structure": "a calculated one from the Alexandria database"}, "ground_state": {"method": "r²SCAN", "program": "our DFT code", "energy_above_hull_meV_per_atom": 28, "magnetic_order": "none"}, "notes_on_the_results": {"notes": ["Part of La 5d lies far down, among the s bands, which pull its lower mark down to −11.8 eV, and can pull its centre too, which comes out at −3.44 eV, so neither is given as a value.", "Part of Sc 3d lies far down, among the s bands, which pull its lower mark down to −9.2 eV, and can pull its centre too, which comes out at −2.72 eV, so neither is given as a value.", "Part of Al 3p lies far down, among the s bands, which pull its lower mark down to −12.8 eV, and can pull its centre too, which comes out at −7.09 eV, so neither is given as a value."]}, "run_times": {"this_property": ["Our DFT code, r²SCAN single point with density of states (20 atoms, 48 k-points, 432-point k-mesh for the density of states): 50 s on 16 vCPUs (AMD EPYC)."]}}